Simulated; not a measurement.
{"formula": "ZrTe3O8", "space_group": "Ia-3", "property": "infrared spectrum", "method": {"name": "r²SCAN, from the harmonic vibrations at Γ and the Born charges", "program": "dft", "known_error": "In our tests of r²SCAN on 200 measured infrared and Raman lines of 41 crystals, half of the frequencies were within 1.6% and nine in ten within 7%, soft ones worst, but no intensity was compared with a measurement."}, "notes": ["By symmetry, the optical modes are 5Ag + 5Eg + 17Tg, seen in Raman spectra alone; 19Tu, seen in infrared spectra alone; and 6Au + 6Eu, seen in neither.", "Only a few kinds of bond are examined in naming a mode's motion, so it may also stretch others.", "The lines are at their harmonic, transverse frequencies, and a negative one is imaginary. Stability away from Γ wasn't calculated. Intensities are areas, averaged over directions and for a mole of the formula as it's written. A relative one has the largest as 100, and is null where symmetry forbids the line. Only the main shares of the kinetic energy are given.", "The values leave out spin–orbit coupling.", "The remaining notes are on the crystal's structure and ground state.", "The gap in r²SCAN is typically 20 to 30% too narrow, by our tests.", "With spin–orbit coupling a gap in r²SCAN is usually too narrow, so it needn't be nearer the real one than the gap without."], "caution": "Some of these results are doubtful; see the notes after them.", "structure": {"cell": {"a": 11.391}, "sites": [["Zr", "8a", 0, 0, 0], ["Te", "24d", 0.203, 0, 0.25], ["O", "16c", 0.1667, 0.1667, 0.1667], ["O", "48e", 0.0637, 0.1394, 0.5996]], "relaxed_in": "r²SCAN", "starting_structure": "a measured one from the Crystallography Open Database"}, "values": {"infrared_active_lines": 19, "strongest_line_cm-1": null, "as_calculated_for_the_unstable_structure": {"strongest_line_cm-1": 287, "its_intensity_km_per_mol": 3381, "total_intensity_km_per_mol": 13530, "highest_polar_longitudinal_frequency_cm-1": 816, "lines": [{"frequency_cm-1": -74, "symmetry": "Tu", "relative_intensity": 58, "raman_active": false, "kinetic_energy": "Te 84%"}, {"frequency_cm-1": -69, "symmetry": "Tg", "relative_intensity": null, "raman_active": true, "kinetic_energy": "Te 98%"}, {"frequency_cm-1": 69, "symmetry": "Tg", "relative_intensity": null, "raman_active": true, "kinetic_energy": "O 86%"}, {"frequency_cm-1": 74, "symmetry": "Tu", "relative_intensity": 0, "raman_active": false, "kinetic_energy": "Te 52%, O 24%, Zr 24%"}, {"frequency_cm-1": 80, "symmetry": "Tu", "relative_intensity": 0, "raman_active": false, "kinetic_energy": "O 52%, Te 29%, Zr 19%"}, {"frequency_cm-1": 83, "symmetry": "Au", "relative_intensity": null, "raman_active": false, "kinetic_energy": "Te 65%, O 23%"}, {"frequency_cm-1": 98, "symmetry": "Eu", "relative_intensity": null, "raman_active": false, "kinetic_energy": "Te 58%, Zr 25%, O 17%"}, {"frequency_cm-1": 103, "symmetry": "Tg", "relative_intensity": null, "raman_active": true, "kinetic_energy": "Te 71%, O 29%"}, {"frequency_cm-1": 112, "symmetry": "Tu", "relative_intensity": 16, "raman_active": false, "kinetic_energy": "O 55%, Te 38%"}, {"frequency_cm-1": 114, "symmetry": "Ag", "relative_intensity": null, "raman_active": true, "kinetic_energy": "Te 62%, O 38%"}, {"frequency_cm-1": 114, "symmetry": "Tg", "relative_intensity": null, "raman_active": true, "kinetic_energy": "Te 67%, O 33%"}, {"frequency_cm-1": 127, "symmetry": "Tu", "relative_intensity": 0, "raman_active": false, "kinetic_energy": "O 46%, Te 35%, Zr 19%"}, {"frequency_cm-1": 145, "symmetry": "Tu", "relative_intensity": 10, "raman_active": false, "kinetic_energy": "O 47%, Te 36%, Zr 17%"}, {"frequency_cm-1": 148, "symmetry": "Tg", "relative_intensity": null, "raman_active": true, "kinetic_energy": "Te 70%, O 30%"}, {"frequency_cm-1": 149, "symmetry": "Eg", "relative_intensity": null, "raman_active": true, "kinetic_energy": "Te 78%, O 22%"}, {"frequency_cm-1": 175, "symmetry": "Au", "relative_intensity": null, "raman_active": false, "kinetic_energy": "O 69%, Zr 31%"}, {"frequency_cm-1": 181, "symmetry": "Tu", "relative_intensity": 12, "raman_active": false, "kinetic_energy": "O 51%, Te 32%, Zr 18%"}, {"frequency_cm-1": 187, "symmetry": "Tg", "relative_intensity": null, "raman_active": true, "kinetic_energy": "O 89%"}, {"frequency_cm-1": 194, "symmetry": "Eu", "relative_intensity": null, "raman_active": false, "kinetic_energy": "Zr 44%, O 37%, Te 19%"}, {"frequency_cm-1": 207, "symmetry": "Tg", "relative_intensity": null, "raman_active": true, "kinetic_energy": "Te 87%"}, {"frequency_cm-1": 217, "symmetry": "Tu", "relative_intensity": 7, "raman_active": false, "kinetic_energy": "Zr 54%, O 40%"}, {"frequency_cm-1": 218, "symmetry": "Au", "relative_intensity": null, "raman_active": false, "kinetic_energy": "O 84%"}, {"frequency_cm-1": 228, "symmetry": "Ag", "relative_intensity": null, "raman_active": true, "kinetic_energy": "O 90%"}, {"frequency_cm-1": 231, "symmetry": "Tu", "relative_intensity": 4, "raman_active": false, "kinetic_energy": "O 41%, Te 36%, Zr 23%"}, {"frequency_cm-1": 254, "symmetry": "Tu", "relative_intensity": 2, "raman_active": false, "kinetic_energy": "O 90%"}, {"frequency_cm-1": 259, "symmetry": "Tg", "relative_intensity": null, "raman_active": true, "kinetic_energy": "O 89%"}, {"frequency_cm-1": 278, "symmetry": "Tg", "relative_intensity": null, "raman_active": true, "kinetic_energy": "O 89%"}, {"frequency_cm-1": 287, "symmetry": "Tu", "relative_intensity": 100, "raman_active": false, "kinetic_energy": "Zr 47%, O 38%"}, {"frequency_cm-1": 292, "symmetry": "Eg", "relative_intensity": null, "raman_active": true, "kinetic_energy": "O 89%"}, {"frequency_cm-1": 298, "symmetry": "Ag", "relative_intensity": null, "raman_active": true, "kinetic_energy": "O 77%, Te 23%"}, {"frequency_cm-1": 308, "symmetry": "Eu", "relative_intensity": null, "raman_active": false, "kinetic_energy": "O 85%"}, {"frequency_cm-1": 326, "symmetry": "Tu", "relative_intensity": 32, "raman_active": false, "kinetic_energy": "O 61%, Zr 27%"}, {"frequency_cm-1": 333, "symmetry": "Tg", "relative_intensity": null, "raman_active": true, "kinetic_energy": "O 84%, Te 16%"}, {"frequency_cm-1": 341, "symmetry": "Au", "relative_intensity": null, "raman_active": false, "kinetic_energy": "Zr 39%, O 35%, Te 26%"}, {"frequency_cm-1": 344, "symmetry": "Eu", "relative_intensity": null, "raman_active": false, "kinetic_energy": "O 75%, Zr 22%"}, {"frequency_cm-1": 351, "symmetry": "Eg", "relative_intensity": null, "raman_active": true, "kinetic_energy": "O 98%"}, {"frequency_cm-1": 364, "symmetry": "Tu", "relative_intensity": 8, "raman_active": false, "kinetic_energy": "O 88%"}, {"frequency_cm-1": 383, "symmetry": "Tg", "relative_intensity": null, "raman_active": true, "kinetic_energy": "O 96%"}, {"frequency_cm-1": 404, "symmetry": "Tu", "relative_intensity": 0, "raman_active": false, "kinetic_energy": "O 71%"}, {"frequency_cm-1": 409, "symmetry": "Tg", "relative_intensity": null, "raman_active": true, "kinetic_energy": "O 88%"}, {"frequency_cm-1": 434, "symmetry": "Au", "relative_intensity": null, "raman_active": false, "kinetic_energy": "O 96%"}, {"frequency_cm-1": 462, "symmetry": "Tu", "relative_intensity": 6, "raman_active": false, "kinetic_energy": "O 92%"}, {"frequency_cm-1": 463, "symmetry": "Ag", "relative_intensity": null, "raman_active": true, "kinetic_energy": "O 100%"}, {"frequency_cm-1": 474, "symmetry": "Tg", "relative_intensity": null, "raman_active": true, "kinetic_energy": "O 97%"}, {"frequency_cm-1": 515, "symmetry": "Tu", "relative_intensity": 0, "raman_active": false, "kinetic_energy": "O 94%", "motion": "stretches Te–O"}, {"frequency_cm-1": 516, "symmetry": "Tg", "relative_intensity": null, "raman_active": true, "kinetic_energy": "O 94%", "motion": "stretches Te–O"}, {"frequency_cm-1": 520, "symmetry": "Eg", "relative_intensity": null, "raman_active": true, "kinetic_energy": "O 96%", "motion": "stretches Te–O"}, {"frequency_cm-1": 540, "symmetry": "Eu", "relative_intensity": null, "raman_active": false, "kinetic_energy": "O 93%", "motion": "stretches Te–O"}, {"frequency_cm-1": 662, "symmetry": "Tu", "relative_intensity": 86, "raman_active": false, "kinetic_energy": "O 91%", "motion": "stretches Te–O"}, {"frequency_cm-1": 702, "symmetry": "Tu", "relative_intensity": 28, "raman_active": false, "kinetic_energy": "O 91%", "motion": "stretches Te–O"}, {"frequency_cm-1": 707, "symmetry": "Tg", "relative_intensity": null, "raman_active": true, "kinetic_energy": "O 92%", "motion": "stretches Te–O"}, {"frequency_cm-1": 758, "symmetry": "Tg", "relative_intensity": null, "raman_active": true, "kinetic_energy": "O 94%", "motion": "stretches Te–O"}, {"frequency_cm-1": 774, "symmetry": "Eu", "relative_intensity": null, "raman_active": false, "kinetic_energy": "O 94%", "motion": "stretches Te–O"}, {"frequency_cm-1": 775, "symmetry": "Tu", "relative_intensity": 29, "raman_active": false, "kinetic_energy": "O 93%", "motion": "stretches Te–O"}, {"frequency_cm-1": 780, "symmetry": "Eg", "relative_intensity": null, "raman_active": true, "kinetic_energy": "O 95%", "motion": "stretches Te–O"}, {"frequency_cm-1": 782, "symmetry": "Au", "relative_intensity": null, "raman_active": false, "kinetic_energy": "O 93%", "motion": "stretches Te–O"}, {"frequency_cm-1": 864, "symmetry": "Ag", "relative_intensity": null, "raman_active": true, "kinetic_energy": "O 96%", "motion": "stretches Te–O"}, {"frequency_cm-1": 874, "symmetry": "Tg", "relative_intensity": null, "raman_active": true, "kinetic_energy": "O 94%", "motion": "stretches Te–O"}]}}, "ground_state": {"method": "r²SCAN", "program": "dft", "energy_above_hull_meV_per_atom": 0, "magnetic_order": "none"}, "notes_on_the_results": {"notes": ["The second strongest line, at 662 cm⁻¹, is 86% as strong as the strongest, so a small error could make them change places. No line or strength counts as a value, since the structure is unstable.", "The Born charges, as means over directions and each element's atoms, are 6.11 for Zr, 4.25 for Te and −2.36 for O. A line's dipole needn't follow from the mean Born charges, since their principal values run from 2.72 to 6.49 for Te and from −4.07 to −0.96 for O.", "An imaginary frequency means that in r²SCAN the crystal would distort along that vibration. Moving the atoms along the vibration at 74i cm⁻¹ would lower the space group to Iba2 or R3, or further, depending on how its components are combined.", "The remaining notes are on the crystal's structure and ground state.", "The ground state's band edges weren't searched for again with spin–orbit coupling, so its gap with that may be too wide."]}, "run_times": {"this_property": ["r²SCAN DFPT Γ-point phonons, permittivity and Born charges with their ground state (48 atoms, 3×3×3 k-mesh, further k-points of its own for the field's response): 2.7 min on 16 vCPUs (AMD EPYC)."]}}